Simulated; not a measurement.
{"material": "amorphous Al₀.₆Zr₀.₄O₁.₇ on GaN", "family": "amorphous insulators on GaN and silicon carbide", "design": {"channel": "GaN", "host": "Al", "guest": "Zr", "share": 0.4, "nitrogen": 0}, "what": "one periodic stack of amorphous Al₀.₆Zr₀.₄O₁.₇ and GaN(0001), with two interfaces", "formula": "Al26Ga120Zr17H18N120O82", "method": "Quenched from the melt with the learned potential PET-MAD, and partly relaxed in r²SCAN with the channel's inner planes held. The barriers use this stack's line-up, HSE06 edges for the channel, and dielectric-dependent PBE0 edges for the vibrating glass. The channel is two mirrored halves, whose backs are capped with hydrogen and face each other across a gap.", "check_against_measurements": {"summary": "Barriers for holes were compared with 18 photoemission values from three groups, mostly of simple oxides on GaN. A change of insulator within one group's values was 0.63 eV off, against 1.03 eV for predicting no change, but among the metal oxides alone it was hardly better than predicting no change. Barriers for electrons failed the same check (1.6 eV off, no better than no change), and oxynitrides, the interface's own dipole and the other properties are unchecked.", "properties": {"barrier for holes": {"bar": "missed, with an error in a change of 0.63 eV, where 0.5 was allowed and predicting no change gives 1.03", "least_change_taken_as_resolved": "0.65 eV"}}, "failed": {"barrier for electrons": "an error in a change of 1.63 eV, against a bar of 0.50 and 1.60 for predicting no change"}}, "known_limit": "Against 12 measured cases on GaN and SiC, ten of this method's conduction edges were within about 0.8 eV, as often high as low. MgO's was about 3 eV too low, and that of an oxide of Al and Ti 1.5 eV too high. So a change in the barrier for electrons between insulators was no better than predicting none.", "caveats": ["By our own rule, a cell is partly crystallised if its cations' strongest Bragg peak is over half a perfect crystal's. Glassy ones have 0.15 to 0.4 of it, and some lie between.", "The hybrid's gaps of these glasses can miss those of real films by about 2 eV either way. Silica's is 9.9 eV against a measured 8.9 (Afanas'ev and Stesmans, 2000), and MgO's barriers on GaN are 2.3 eV for holes and 0.1 for electrons, against a measured 1.2 and 2.8 (Supardan and colleagues, 2019)."], "against_photoemission": "This very pair wasn't compared. In the check's Al₂O₃ on GaN, the insulator's conduction edge over the channel's valence edge is 0.13 eV above the median of 3 series of measurements (whose values span 0.8 eV), and the barrier for holes is within 0.1 eV of the median of 2 series of measurements (whose values span 0.8 eV). In the check's Al₀.₆₄Ti₀.₃₆O₁.₆₈ on GaN, the insulator's conduction edge over the channel's valence edge is 1.55 eV above one group's measured value, and the barrier for holes is 0.66 eV above one group's measured value. This design may miss by another amount.", "quench_ps": 13.8, "partly_crystallised": false, "strongest_bragg_peak_of_the_cations": 0.267, "barriers_ev": {"electrons": 2.243, "holes": 1.241}, "r2scan_gap_at_one_k_point_ev": 2.283, "largest_force_left_ev_angstrom": 0.129, "structure_from_learned_potential": {"lattice_angstrom": [[9.567, 5.524, 0.0], [-9.567, 5.524, 0.0], [0.0, 0.0, 45.075]], "sites_fractional": [["Ga", 0.9971, 0.5003, 0.6243], ["Ga", 0.165, 0.8341, 0.6205], ["Ga", 0.9968, 0.0039, 0.6216], ["Ga", 0.1657, 0.3327, 0.6201], ["Ga", 0.3284, 0.6627, 0.6214], ["Ga", 0.3344, 0.1729, 0.6224], ["Ga", 0.5037, 0.5042, 0.6212], ["Ga", 0.6637, 0.8308, 0.6228], ["Ga", 0.4943, 0.9969, 0.6216], ["Ga", 0.6627, 0.3365, 0.6251], ["Ga", 0.8368, 0.6679, 0.6211], ["Ga", 0.8293, 0.1654, 0.6226], ["N", 0.1616, 0.664, 0.6075], ["N", 0.332, 0.0041, 0.6082], ["N", 0.1663, 0.1667, 0.6071], ["N", 0.3344, 0.5005, 0.6076], ["N", 0.4973, 0.8302, 0.608], ["N", 0.5005, 0.3348, 0.608], ["N", 0.671, 0.671, 0.6072], ["N", 0.8282, 0.9998, 0.6083], ["N", 0.6626, 0.1675, 0.6096], ["N", 0.8309, 0.4977, 0.6087], ["N", 0.0005, 0.8385, 0.6077], ["N", 0.9955, 0.3326, 0.6085], ["Ga", 0.1655, 0.6655, 0.5647], ["Ga", 0.3333, 0.001, 0.5648], ["Ga", 0.167, 0.1664, 0.5644], ["Ga", 0.334, 0.5003, 0.5645], ["Ga", 0.5, 0.8326, 0.5649], ["Ga", 0.5006, 0.3334, 0.565], ["Ga", 0.6675, 0.6676, 0.5646], ["Ga", 0.8325, 0.9998, 0.5649], ["Ga", 0.6663, 0.1674, 0.5656], ["Ga", 0.8329, 0.4991, 0.5654], ["Ga", 1.0, 0.8341, 0.5646], ["Ga", 0.999, 0.3335, 0.5651], ["N", 0.0, 0.5, 0.5507], ["N", 0.1667, 0.8333, 0.5507], ["N", 0.0, 0.0, 0.5507], ["N", 0.1667, 0.3333, 0.5507], ["N", 0.3333, 0.6667, 0.5507], ["N", 0.3333, 0.1667, 0.5507], ["N", 0.5, 0.5, 0.5507], ["N", 0.6667, 0.8333, 0.5507], ["N", 0.5, 0.0, 0.5507], ["N", 0.6667, 0.3333, 0.5507], ["N", 0.8333, 0.6667, 0.5507], ["N", 0.8333, 0.1667, 0.5507], ["Ga", 0.0, 0.5, 0.5072], ["Ga", 0.1667, 0.8333, 0.5072], ["Ga", 0.0, 0.0, 0.5072], ["Ga", 0.1667, 0.3333, 0.5072], ["Ga", 0.3333, 0.6667, 0.5072], ["Ga", 0.3333, 0.1667, 0.5072], ["Ga", 0.5, 0.5, 0.5072], ["Ga", 0.6667, 0.8333, 0.5072], ["Ga", 0.5, 0.0, 0.5072], ["Ga", 0.6667, 0.3333, 0.5072], ["Ga", 0.8333, 0.6667, 0.5072], ["Ga", 0.8333, 0.1667, 0.5072], ["N", 0.1667, 0.6667, 0.493], ["N", 0.3333, 1.0, 0.493], ["N", 0.1667, 0.1667, 0.493], ["N", 0.3333, 0.5, 0.493], ["N", 0.5, 0.8333, 0.493], ["N", 0.5, 0.3333, 0.493], ["N", 0.6667, 0.6667, 0.493], ["N", 0.8333, 1.0, 0.493], ["N", 0.6667, 0.1667, 0.493], ["N", 0.8333, 0.5, 0.493], ["N", 0.0, 0.8333, 0.493], ["N", 1.0, 0.3333, 0.493], ["Ga", 0.1667, 0.6667, 0.4496], ["Ga", 0.3333, 1.0, 0.4496], ["Ga", 0.1667, 0.1667, 0.4496], ["Ga", 0.3333, 0.5, 0.4496], ["Ga", 0.5, 0.8333, 0.4496], ["Ga", 0.5, 0.3333, 0.4496], ["Ga", 0.6667, 0.6667, 0.4496], ["Ga", 0.8333, 1.0, 0.4496], ["Ga", 0.6667, 0.1667, 0.4496], ["Ga", 0.8333, 0.5, 0.4496], ["Ga", 0.0, 0.8333, 0.4496], ["Ga", 1.0, 0.3333, 0.4496], ["N", 0.0, 0.5, 0.4354], ["N", 0.1667, 0.8333, 0.4354], ["N", 0.0, 0.0, 0.4354], ["N", 0.1667, 0.3333, 0.4354], ["N", 0.3333, 0.6667, 0.4354], ["N", 0.3333, 0.1667, 0.4354], ["N", 0.5, 0.5, 0.4354], ["N", 0.6667, 0.8333, 0.4354], ["N", 0.5, 0.0, 0.4354], ["N", 0.6667, 0.3333, 0.4354], ["N", 0.8333, 0.6667, 0.4354], ["N", 0.8333, 0.1667, 0.4354], ["Ga", 0.0, 0.5, 0.392], ["Ga", 0.1667, 0.8333, 0.392], ["Ga", 0.0, 0.0, 0.392], ["Ga", 0.1667, 0.3333, 0.392], ["Ga", 0.3333, 0.6667, 0.392], ["Ga", 0.3333, 0.1667, 0.392], ["Ga", 0.5, 0.5, 0.392], ["Ga", 0.6667, 0.8333, 0.392], ["Ga", 0.5, 0.0, 0.392], ["Ga", 0.6667, 0.3333, 0.392], ["Ga", 0.8333, 0.6667, 0.392], ["Ga", 0.8333, 0.1667, 0.392], ["N", 0.1667, 0.6667, 0.3778], ["N", 0.3333, 1.0, 0.3778], ["N", 0.1667, 0.1667, 0.3778], ["N", 0.3333, 0.5, 0.3778], ["N", 0.5, 0.8333, 0.3778], ["N", 0.5, 0.3333, 0.3778], ["N", 0.6667, 0.6667, 0.3778], ["N", 0.8333, 1.0, 0.3778], ["N", 0.6667, 0.1667, 0.3778], ["N", 0.8333, 0.5, 0.3778], ["N", 0.0, 0.8333, 0.3778], ["N", 1.0, 0.3333, 0.3778], ["H", 0.3333, 1.0, 0.3552], ["H", 0.1667, 0.1667, 0.3552], ["H", 0.3333, 0.5, 0.3552], ["H", 0.5, 0.8333, 0.3552], ["H", 0.6667, 0.6667, 0.3552], ["H", 0.6667, 0.1667, 0.3552], ["H", 0.8333, 0.5, 0.3552], ["H", 0.0, 0.8333, 0.3552], ["H", 1.0, 0.3333, 0.3552], ["Ga", 0.0025, 0.4987, 0.0024], ["Ga", 0.1675, 0.8339, 0.0012], ["Ga", 0.0007, 0.9958, 0.9996], ["Ga", 0.1726, 0.3393, 0.9991], ["Ga", 0.336, 0.6736, 0.0021], ["Ga", 0.3369, 0.1671, 0.9992], ["Ga", 0.5, 0.5032, 0.0035], ["Ga", 0.6678, 0.8317, 0.001], ["Ga", 0.5093, 0.0054, 0.9988], ["Ga", 0.6715, 0.339, 0.0016], ["Ga", 0.8388, 0.6688, 0.9996], ["Ga", 0.84, 0.1645, 0.9993], ["N", 0.1661, 0.6678, 0.015], ["N", 0.3392, 0.002, 0.0135], ["N", 0.1692, 0.1683, 0.0119], ["N", 0.3335, 0.5029, 0.0158], ["N", 0.5056, 0.8402, 0.0148], ["N", 0.5009, 0.3336, 0.0147], ["N", 0.671, 0.6662, 0.0145], ["N", 0.8363, 0.9994, 0.0147], ["N", 0.6752, 0.1721, 0.0131], ["N", 0.8371, 0.5027, 0.0153], ["N", 0.0022, 0.8336, 0.0154], ["N", 0.0039, 0.3313, 0.0143], ["Ga", 0.1665, 0.6671, 0.0581], ["Ga", 0.3346, 0.0005, 0.0572], ["Ga", 0.1669, 0.1669, 0.0567], ["Ga", 0.3326, 0.4999, 0.0584], ["Ga", 0.5012, 0.8349, 0.0578], ["Ga", 0.4998, 0.3328, 0.058], ["Ga", 0.6681, 0.6671, 0.0579], ["Ga", 0.834, 0.0001, 0.0576], ["Ga", 0.6681, 0.167, 0.0572], ["Ga", 0.8338, 0.5009, 0.0581], ["Ga", 0.0, 0.8333, 0.0579], ["Ga", 0.0004, 0.3323, 0.0576], ["N", 0.0, 0.5, 0.0718], ["N", 0.1667, 0.8333, 0.0718], ["N", 0.0, 0.0, 0.0718], ["N", 0.1667, 0.3333, 0.0718], ["N", 0.3333, 0.6667, 0.0718], ["N", 0.3333, 0.1667, 0.0718], ["N", 0.5, 0.5, 0.0718], ["N", 0.6667, 0.8333, 0.0718], ["N", 0.5, 0.0, 0.0718], ["N", 0.6667, 0.3333, 0.0718], ["N", 0.8333, 0.6667, 0.0718], ["N", 0.8333, 0.1667, 0.0718], ["Ga", 0.0, 0.5, 0.1152], ["Ga", 0.1667, 0.8333, 0.1152], ["Ga", 0.0, 0.0, 0.1152], ["Ga", 0.1667, 0.3333, 0.1152], ["Ga", 0.3333, 0.6667, 0.1152], ["Ga", 0.3333, 0.1667, 0.1152], ["Ga", 0.5, 0.5, 0.1152], ["Ga", 0.6667, 0.8333, 0.1152], ["Ga", 0.5, 0.0, 0.1152], ["Ga", 0.6667, 0.3333, 0.1152], ["Ga", 0.8333, 0.6667, 0.1152], ["Ga", 0.8333, 0.1667, 0.1152], ["N", 0.1667, 0.6667, 0.1294], ["N", 0.3333, 1.0, 0.1294], ["N", 0.1667, 0.1667, 0.1294], ["N", 0.3333, 0.5, 0.1294], ["N", 0.5, 0.8333, 0.1294], ["N", 0.5, 0.3333, 0.1294], ["N", 0.6667, 0.6667, 0.1294], ["N", 0.8333, 1.0, 0.1294], ["N", 0.6667, 0.1667, 0.1294], ["N", 0.8333, 0.5, 0.1294], ["N", 0.0, 0.8333, 0.1294], ["N", 1.0, 0.3333, 0.1294], ["Ga", 0.1667, 0.6667, 0.1729], ["Ga", 0.3333, 1.0, 0.1729], ["Ga", 0.1667, 0.1667, 0.1729], ["Ga", 0.3333, 0.5, 0.1729], ["Ga", 0.5, 0.8333, 0.1729], ["Ga", 0.5, 0.3333, 0.1729], ["Ga", 0.6667, 0.6667, 0.1729], ["Ga", 0.8333, 1.0, 0.1729], ["Ga", 0.6667, 0.1667, 0.1729], ["Ga", 0.8333, 0.5, 0.1729], ["Ga", 0.0, 0.8333, 0.1729], ["Ga", 1.0, 0.3333, 0.1729], ["N", 0.0, 0.5, 0.1871], ["N", 0.1667, 0.8333, 0.1871], ["N", 0.0, 0.0, 0.1871], ["N", 0.1667, 0.3333, 0.1871], ["N", 0.3333, 0.6667, 0.1871], ["N", 0.3333, 0.1667, 0.1871], ["N", 0.5, 0.5, 0.1871], ["N", 0.6667, 0.8333, 0.1871], ["N", 0.5, 0.0, 0.1871], ["N", 0.6667, 0.3333, 0.1871], ["N", 0.8333, 0.6667, 0.1871], ["N", 0.8333, 0.1667, 0.1871], ["Ga", 0.0, 0.5, 0.2305], ["Ga", 0.1667, 0.8333, 0.2305], ["Ga", 0.0, 0.0, 0.2305], ["Ga", 0.1667, 0.3333, 0.2305], ["Ga", 0.3333, 0.6667, 0.2305], ["Ga", 0.3333, 0.1667, 0.2305], ["Ga", 0.5, 0.5, 0.2305], ["Ga", 0.6667, 0.8333, 0.2305], ["Ga", 0.5, 0.0, 0.2305], ["Ga", 0.6667, 0.3333, 0.2305], ["Ga", 0.8333, 0.6667, 0.2305], ["Ga", 0.8333, 0.1667, 0.2305], ["N", 0.1667, 0.6667, 0.2447], ["N", 0.3333, 1.0, 0.2447], ["N", 0.1667, 0.1667, 0.2447], ["N", 0.3333, 0.5, 0.2447], ["N", 0.5, 0.8333, 0.2447], ["N", 0.5, 0.3333, 0.2447], ["N", 0.6667, 0.6667, 0.2447], ["N", 0.8333, 1.0, 0.2447], ["N", 0.6667, 0.1667, 0.2447], ["N", 0.8333, 0.5, 0.2447], ["N", 0.0, 0.8333, 0.2447], ["N", 1.0, 0.3333, 0.2447], ["H", 0.3333, 1.0, 0.2673], ["H", 0.1667, 0.1667, 0.2673], ["H", 0.3333, 0.5, 0.2673], ["H", 0.5, 0.8333, 0.2673], ["H", 0.6667, 0.6667, 0.2673], ["H", 0.6667, 0.1667, 0.2673], ["H", 0.8333, 0.5, 0.2673], ["H", 0.0, 0.8333, 0.2673], ["H", 1.0, 0.3333, 0.2673], ["O", 0.2938, 0.6488, 0.6621], ["O", 0.8288, 0.3734, 0.7349], ["O", 0.2376, 0.0973, 0.7739], ["O", 0.7227, 0.7658, 0.7598], ["O", 0.1679, 0.2715, 0.8451], ["Al", 0.1695, 0.1036, 0.6814], ["O", 0.667, 0.8218, 0.6647], ["O", 0.6263, 0.5721, 0.7091], ["O", 0.1918, 0.5399, 0.7393], ["O", 0.1073, 0.4935, 0.9082], ["O", 0.327, 0.813, 0.9097], ["Al", 0.567, 0.7047, 0.7817], ["O", 0.0994, 0.1595, 0.7102], ["O", 0.8832, 0.8416, 0.9101], ["Al", 0.1415, 0.0951, 0.8912], ["O", 0.4356, 0.3193, 0.8156], ["Zr", 0.6242, 0.9675, 0.6914], ["Al", 0.8422, 0.8965, 0.7356], ["Al", 0.6454, 0.1189, 0.9258], ["O", 0.0814, 0.8722, 0.8076], ["Al", 0.7058, 0.6879, 0.6787], ["O", 0.6458, 0.1393, 0.7127], ["O", 0.1654, 0.977, 0.9138], ["O", 0.3427, 0.6761, 0.9627], ["O", 0.3241, 0.201, 0.8781], ["O", 0.7211, 0.1623, 0.778], ["O", 0.8532, 0.682, 0.6618], ["O", 0.0088, 0.0426, 0.6618], ["Al", 0.3388, 0.3118, 0.8474], ["Zr", 0.0193, 0.7641, 0.6964], ["O", 0.0088, 0.1091, 0.8047], ["O", 0.3323, 0.2006, 0.6637], ["Zr", 0.5239, 0.0015, 0.7957], ["Al", 0.848, 0.8355, 0.8706], ["O", 0.2475, 0.553, 0.8212], ["O", 0.6796, 0.8248, 0.9609], ["Zr", 0.858, 0.4946, 0.9358], ["O", 0.657, 0.7277, 0.8782], ["O", 0.5969, 0.3588, 0.7328], ["Al", 0.306, 0.7141, 0.8385], ["O", 0.5239, 0.035, 0.9576], ["O", 0.7899, 0.9367, 0.8477], ["O", 0.5784, 0.853, 0.8034], ["Zr", 0.0137, 0.3128, 0.9289], ["Zr", 0.8199, 0.9551, 0.9351], ["O", 0.4661, 0.4821, 0.9623], ["O", 0.9739, 0.4597, 0.9619], ["O", 0.1532, 0.6862, 0.8604], ["O", 0.8017, 0.2872, 0.9197], ["Zr", 0.0014, 0.6763, 0.8319], ["Al", 0.0696, 0.0081, 0.7901], ["Al", 0.3236, 0.7442, 0.7386], ["Al", 0.5354, 0.5634, 0.8922], ["Al", 0.209, 0.8423, 0.789], ["O", 0.6872, 0.4616, 0.7861], ["Zr", 0.479, 0.3734, 0.696], ["O", 0.4687, 0.9525, 0.6616], ["O", 0.4618, 0.7769, 0.8603], ["O", 0.6591, 0.3359, 0.6666], ["Al", 0.31, 0.805, 0.6791], ["O", 0.8512, 0.7945, 0.707], ["O", 0.0389, 0.1636, 0.9094], ["Al", 0.6584, 0.2301, 0.7474], ["O", 0.0775, 0.6611, 0.7887], ["O", 0.9293, 0.6387, 0.7352], ["Al", 0.1689, 0.0874, 0.7365], ["O", 0.987, 0.3099, 0.7038], ["O", 0.9814, 0.9561, 0.9596], ["O", 0.609, 0.6561, 0.8171], ["Al", 0.01, 0.828, 0.9363], ["Al", 0.9506, 0.1388, 0.6907], ["Al", 0.1545, 0.6671, 0.8999], ["O", 0.5026, 0.1554, 0.77], ["O", 0.549, 0.4204, 0.9113], ["Al", 0.5087, 0.2717, 0.8861], ["O", 0.5043, 0.5123, 0.763], ["Zr", 0.7189, 0.5751, 0.7473], ["O", 0.3253, 0.86, 0.818], ["O", 0.3716, 0.184, 0.9575], ["O", 0.8602, 0.1432, 0.9579], ["Zr", 0.0093, 0.5157, 0.7553], ["O", 0.4707, 0.4719, 0.8599], ["O", 0.4341, 0.6185, 0.9127], ["O", 0.1627, 0.3345, 0.6603], ["O", 0.0097, 0.6768, 0.914], ["O", 0.6316, 0.3501, 0.8587], ["O", 0.8484, 0.6974, 0.8491], ["Zr", 0.1791, 0.4694, 0.6894], ["O", 0.0229, 0.9975, 0.8631], ["Zr", 0.8135, 0.3235, 0.6901], ["O", 0.8093, 0.1466, 0.6651], ["Zr", 0.6477, 0.4936, 0.829], ["O", 0.9746, 0.3797, 0.7877], ["Al", 0.3505, 0.54, 0.9473], ["O", 0.8739, 0.6667, 0.9591], ["O", 0.9799, 0.4813, 0.6656], ["Al", 0.4823, 0.7998, 0.9002], ["O", 0.1851, 0.7241, 0.71], ["O", 0.2454, 0.3573, 0.7737], ["O", 0.1703, 0.8557, 0.9605], ["O", 0.1706, 0.8236, 0.661], ["O", 0.3421, 0.2287, 0.726], ["Al", 0.9581, 0.0946, 0.8418], ["Al", 0.3417, 0.5013, 0.7488], ["O", 0.3428, 0.462, 0.7096], ["Zr", 0.3338, 0.9865, 0.934], ["O", 0.668, 0.3805, 0.9609], ["Al", 0.5057, 0.3566, 0.9482], ["O", 0.0003, 0.9675, 0.7539], ["O", 0.3285, 0.8758, 0.7612], ["O", 0.4249, 0.6844, 0.7591], ["O", 0.4441, 0.8251, 0.7087], ["O", 0.6068, 0.1113, 0.8306], ["O", 0.6399, 0.9615, 0.9118], ["O", 0.8554, 0.4823, 0.8277], ["O", 0.1871, 0.379, 0.9572], ["O", 0.5102, 0.1405, 0.9082], ["Al", 0.6177, 0.7965, 0.8401], ["O", 0.8068, 0.0084, 0.7139], ["Zr", 0.1292, 0.3563, 0.8082], ["Zr", 0.7912, 0.2737, 0.8179], ["Zr", 0.4302, 0.2915, 0.7703], ["O", 0.5461, 0.5258, 0.6603], ["O", 0.1553, 0.9675, 0.7061], ["O", 0.922, 0.237, 0.8395]]}, "structure_after_r2scan": {"lattice_angstrom": [[9.567, 5.524, 0.0], [-9.567, 5.524, 0.0], [0.0, 0.0, 45.075]], "sites_fractional": [["Ga", 0.9964, 0.4989, 0.6244], ["Ga", 0.164, 0.8329, 0.6208], ["Ga", 0.9961, 0.0032, 0.6215], ["Ga", 0.1651, 0.333, 0.6208], ["Ga", 0.3281, 0.6622, 0.6216], ["Ga", 0.3331, 0.1721, 0.6231], ["Ga", 0.5024, 0.5018, 0.6214], ["Ga", 0.6626, 0.8292, 0.6229], ["Ga", 0.4935, 0.9958, 0.6215], ["Ga", 0.6637, 0.3341, 0.6236], ["Ga", 0.8357, 0.666, 0.6212], ["Ga", 0.8279, 0.1631, 0.6228], ["N", 0.1612, 0.6634, 0.6077], ["N", 0.331, 0.0035, 0.6084], ["N", 0.1659, 0.1671, 0.6075], ["N", 0.3339, 0.4999, 0.6077], ["N", 0.4967, 0.8292, 0.6081], ["N", 0.4992, 0.3328, 0.6081], ["N", 0.6698, 0.669, 0.6075], ["N", 0.8273, 0.9981, 0.6083], ["N", 0.662, 0.1643, 0.609], ["N", 0.832, 0.4977, 0.6083], ["N", 0.9994, 0.8372, 0.608], ["N", 0.9943, 0.331, 0.6088], ["Ga", 0.1654, 0.6654, 0.5648], ["Ga", 0.3332, 0.0011, 0.565], ["Ga", 0.1671, 0.1667, 0.5647], ["Ga", 0.3338, 0.5003, 0.5647], ["Ga", 0.4999, 0.8325, 0.5649], ["Ga", 0.5001, 0.333, 0.565], ["Ga", 0.6673, 0.6674, 0.5647], ["Ga", 0.8322, 0.9997, 0.565], ["Ga", 0.6662, 0.1668, 0.5654], ["Ga", 0.8334, 0.4993, 0.5652], ["Ga", 0.9999, 0.834, 0.5648], ["Ga", 0.9988, 0.3334, 0.5653], ["N", 0.0, 0.5, 0.5507], ["N", 0.1667, 0.8333, 0.5507], ["N", 0.0, 0.0, 0.5507], ["N", 0.1667, 0.3333, 0.5507], ["N", 0.3333, 0.6667, 0.5507], ["N", 0.3333, 0.1667, 0.5507], ["N", 0.5, 0.5, 0.5507], ["N", 0.6667, 0.8333, 0.5507], ["N", 0.5, 0.0, 0.5507], ["N", 0.6667, 0.3333, 0.5507], ["N", 0.8333, 0.6667, 0.5507], ["N", 0.8333, 0.1667, 0.5507], ["Ga", 0.0, 0.5, 0.5072], ["Ga", 0.1667, 0.8333, 0.5072], ["Ga", 0.0, 0.0, 0.5072], ["Ga", 0.1667, 0.3333, 0.5072], ["Ga", 0.3333, 0.6667, 0.5072], ["Ga", 0.3333, 0.1667, 0.5072], ["Ga", 0.5, 0.5, 0.5072], ["Ga", 0.6667, 0.8333, 0.5072], ["Ga", 0.5, 0.0, 0.5072], ["Ga", 0.6667, 0.3333, 0.5072], ["Ga", 0.8333, 0.6667, 0.5072], ["Ga", 0.8333, 0.1667, 0.5072], ["N", 0.1667, 0.6667, 0.493], ["N", 0.3333, 1.0, 0.493], ["N", 0.1667, 0.1667, 0.493], ["N", 0.3333, 0.5, 0.493], ["N", 0.5, 0.8333, 0.493], ["N", 0.5, 0.3333, 0.493], ["N", 0.6667, 0.6667, 0.493], ["N", 0.8333, 1.0, 0.493], ["N", 0.6667, 0.1667, 0.493], ["N", 0.8333, 0.5, 0.493], ["N", 0.0, 0.8333, 0.493], ["N", 1.0, 0.3333, 0.493], ["Ga", 0.1667, 0.6667, 0.4496], ["Ga", 0.3333, 1.0, 0.4496], ["Ga", 0.1667, 0.1667, 0.4496], ["Ga", 0.3333, 0.5, 0.4496], ["Ga", 0.5, 0.8333, 0.4496], ["Ga", 0.5, 0.3333, 0.4496], ["Ga", 0.6667, 0.6667, 0.4496], ["Ga", 0.8333, 1.0, 0.4496], ["Ga", 0.6667, 0.1667, 0.4496], ["Ga", 0.8333, 0.5, 0.4496], ["Ga", 0.0, 0.8333, 0.4496], ["Ga", 1.0, 0.3333, 0.4496], ["N", 0.0, 0.5, 0.4354], ["N", 0.1667, 0.8333, 0.4354], ["N", 0.0, 0.0, 0.4354], ["N", 0.1667, 0.3333, 0.4354], ["N", 0.3333, 0.6667, 0.4354], ["N", 0.3333, 0.1667, 0.4354], ["N", 0.5, 0.5, 0.4354], ["N", 0.6667, 0.8333, 0.4354], ["N", 0.5, 0.0, 0.4354], ["N", 0.6667, 0.3333, 0.4354], ["N", 0.8333, 0.6667, 0.4354], ["N", 0.8333, 0.1667, 0.4354], ["Ga", 0.0, 0.5, 0.392], ["Ga", 0.1667, 0.8333, 0.392], ["Ga", 0.0, 0.0, 0.392], ["Ga", 0.1667, 0.3333, 0.392], ["Ga", 0.3333, 0.6667, 0.392], ["Ga", 0.3333, 0.1667, 0.392], ["Ga", 0.5, 0.5, 0.392], ["Ga", 0.6667, 0.8333, 0.392], ["Ga", 0.5, 0.0, 0.392], ["Ga", 0.6667, 0.3333, 0.392], ["Ga", 0.8333, 0.6667, 0.392], ["Ga", 0.8333, 0.1667, 0.392], ["N", 0.1667, 0.6667, 0.3778], ["N", 0.3333, 1.0, 0.3778], ["N", 0.1667, 0.1667, 0.3778], ["N", 0.3333, 0.5, 0.3778], ["N", 0.5, 0.8333, 0.3778], ["N", 0.5, 0.3333, 0.3778], ["N", 0.6667, 0.6667, 0.3778], ["N", 0.8333, 1.0, 0.3778], ["N", 0.6667, 0.1667, 0.3778], ["N", 0.8333, 0.5, 0.3778], ["N", 0.0, 0.8333, 0.3778], ["N", 1.0, 0.3333, 0.3778], ["H", 0.3333, 1.0, 0.3552], ["H", 0.1667, 0.1667, 0.3552], ["H", 0.3333, 0.5, 0.3552], ["H", 0.5, 0.8333, 0.3552], ["H", 0.6667, 0.6667, 0.3552], ["H", 0.6667, 0.1667, 0.3552], ["H", 0.8333, 0.5, 0.3552], ["H", 0.0, 0.8333, 0.3552], ["H", 1.0, 0.3333, 0.3552], ["Ga", 0.0014, 0.4976, 0.0022], ["Ga", 0.1665, 0.833, 0.001], ["Ga", 0.9995, 0.9948, 0.9994], ["Ga", 0.1713, 0.3383, 0.9991], ["Ga", 0.3354, 0.6728, 0.0021], ["Ga", 0.3359, 0.166, 0.9988], ["Ga", 0.4991, 0.5024, 0.0031], ["Ga", 0.667, 0.8313, 0.0009], ["Ga", 0.5079, 0.0048, 0.9983], ["Ga", 0.6708, 0.3389, 0.0012], ["Ga", 0.8382, 0.6679, 0.9994], ["Ga", 0.839, 0.164, 0.9994], ["N", 0.1651, 0.6669, 0.0149], ["N", 0.3384, 0.0012, 0.0134], ["N", 0.1684, 0.1673, 0.0119], ["N", 0.3329, 0.502, 0.0158], ["N", 0.5049, 0.8399, 0.0147], ["N", 0.5002, 0.333, 0.0146], ["N", 0.6703, 0.6655, 0.0143], ["N", 0.8356, 0.9985, 0.0148], ["N", 0.674, 0.1714, 0.0128], ["N", 0.8364, 0.502, 0.0152], ["N", 0.0015, 0.8327, 0.0153], ["N", 0.0031, 0.3307, 0.0144], ["Ga", 0.1662, 0.6669, 0.058], ["Ga", 0.3345, 0.0004, 0.057], ["Ga", 0.1668, 0.1668, 0.0565], ["Ga", 0.3324, 0.4998, 0.0583], ["Ga", 0.5011, 0.835, 0.0577], ["Ga", 0.4997, 0.3327, 0.0578], ["Ga", 0.6681, 0.667, 0.0577], ["Ga", 0.8339, 1.0, 0.0575], ["Ga", 0.6677, 0.1669, 0.057], ["Ga", 0.8336, 0.5009, 0.058], ["Ga", 0.9998, 0.8331, 0.0578], ["Ga", 0.0004, 0.3324, 0.0576], ["N", 0.0, 0.5, 0.0718], ["N", 0.1667, 0.8333, 0.0718], ["N", 0.0, 0.0, 0.0718], ["N", 0.1667, 0.3333, 0.0718], ["N", 0.3333, 0.6667, 0.0718], ["N", 0.3333, 0.1667, 0.0718], ["N", 0.5, 0.5, 0.0718], ["N", 0.6667, 0.8333, 0.0718], ["N", 0.5, 0.0, 0.0718], ["N", 0.6667, 0.3333, 0.0718], ["N", 0.8333, 0.6667, 0.0718], ["N", 0.8333, 0.1667, 0.0718], ["Ga", 0.0, 0.5, 0.1152], ["Ga", 0.1667, 0.8333, 0.1152], ["Ga", 0.0, 0.0, 0.1152], ["Ga", 0.1667, 0.3333, 0.1152], ["Ga", 0.3333, 0.6667, 0.1152], ["Ga", 0.3333, 0.1667, 0.1152], ["Ga", 0.5, 0.5, 0.1152], ["Ga", 0.6667, 0.8333, 0.1152], ["Ga", 0.5, 0.0, 0.1152], ["Ga", 0.6667, 0.3333, 0.1152], ["Ga", 0.8333, 0.6667, 0.1152], ["Ga", 0.8333, 0.1667, 0.1152], ["N", 0.1667, 0.6667, 0.1294], ["N", 0.3333, 1.0, 0.1294], ["N", 0.1667, 0.1667, 0.1294], ["N", 0.3333, 0.5, 0.1294], ["N", 0.5, 0.8333, 0.1294], ["N", 0.5, 0.3333, 0.1294], ["N", 0.6667, 0.6667, 0.1294], ["N", 0.8333, 1.0, 0.1294], ["N", 0.6667, 0.1667, 0.1294], ["N", 0.8333, 0.5, 0.1294], ["N", 0.0, 0.8333, 0.1294], ["N", 1.0, 0.3333, 0.1294], ["Ga", 0.1667, 0.6667, 0.1729], ["Ga", 0.3333, 1.0, 0.1729], ["Ga", 0.1667, 0.1667, 0.1729], ["Ga", 0.3333, 0.5, 0.1729], ["Ga", 0.5, 0.8333, 0.1729], ["Ga", 0.5, 0.3333, 0.1729], ["Ga", 0.6667, 0.6667, 0.1729], ["Ga", 0.8333, 1.0, 0.1729], ["Ga", 0.6667, 0.1667, 0.1729], ["Ga", 0.8333, 0.5, 0.1729], ["Ga", 0.0, 0.8333, 0.1729], ["Ga", 1.0, 0.3333, 0.1729], ["N", 0.0, 0.5, 0.1871], ["N", 0.1667, 0.8333, 0.1871], ["N", 0.0, 0.0, 0.1871], ["N", 0.1667, 0.3333, 0.1871], ["N", 0.3333, 0.6667, 0.1871], ["N", 0.3333, 0.1667, 0.1871], ["N", 0.5, 0.5, 0.1871], ["N", 0.6667, 0.8333, 0.1871], ["N", 0.5, 0.0, 0.1871], ["N", 0.6667, 0.3333, 0.1871], ["N", 0.8333, 0.6667, 0.1871], ["N", 0.8333, 0.1667, 0.1871], ["Ga", 0.0, 0.5, 0.2305], ["Ga", 0.1667, 0.8333, 0.2305], ["Ga", 0.0, 0.0, 0.2305], ["Ga", 0.1667, 0.3333, 0.2305], ["Ga", 0.3333, 0.6667, 0.2305], ["Ga", 0.3333, 0.1667, 0.2305], ["Ga", 0.5, 0.5, 0.2305], ["Ga", 0.6667, 0.8333, 0.2305], ["Ga", 0.5, 0.0, 0.2305], ["Ga", 0.6667, 0.3333, 0.2305], ["Ga", 0.8333, 0.6667, 0.2305], ["Ga", 0.8333, 0.1667, 0.2305], ["N", 0.1667, 0.6667, 0.2447], ["N", 0.3333, 1.0, 0.2447], ["N", 0.1667, 0.1667, 0.2447], ["N", 0.3333, 0.5, 0.2447], ["N", 0.5, 0.8333, 0.2447], ["N", 0.5, 0.3333, 0.2447], ["N", 0.6667, 0.6667, 0.2447], ["N", 0.8333, 1.0, 0.2447], ["N", 0.6667, 0.1667, 0.2447], ["N", 0.8333, 0.5, 0.2447], ["N", 0.0, 0.8333, 0.2447], ["N", 1.0, 0.3333, 0.2447], ["H", 0.3333, 1.0, 0.2673], ["H", 0.1667, 0.1667, 0.2673], ["H", 0.3333, 0.5, 0.2673], ["H", 0.5, 0.8333, 0.2673], ["H", 0.6667, 0.6667, 0.2673], ["H", 0.6667, 0.1667, 0.2673], ["H", 0.8333, 0.5, 0.2673], ["H", 0.0, 0.8333, 0.2673], ["H", 1.0, 0.3333, 0.2673], ["O", 0.2933, 0.6506, 0.6622], ["O", 0.8186, 0.3733, 0.7356], ["O", 0.2271, 0.0848, 0.775], ["O", 0.7154, 0.7551, 0.7595], ["O", 0.1574, 0.2726, 0.8462], ["Al", 0.1626, 0.0951, 0.6822], ["O", 0.6624, 0.8176, 0.6648], ["O", 0.6186, 0.572, 0.7096], ["O", 0.1809, 0.5346, 0.7405], ["O", 0.0977, 0.49, 0.9084], ["O", 0.3241, 0.8089, 0.9092], ["Al", 0.559, 0.6972, 0.781], ["O", 0.0904, 0.1509, 0.7106], ["O", 0.8781, 0.8391, 0.9104], ["Al", 0.1333, 0.0917, 0.8913], ["O", 0.4227, 0.3136, 0.8161], ["Zr", 0.6192, 0.9645, 0.6914], ["Al", 0.8343, 0.8885, 0.7356], ["Al", 0.6385, 0.1157, 0.9249], ["O", 0.0678, 0.8671, 0.809], ["Al", 0.7013, 0.6838, 0.6788], ["O", 0.6432, 0.1373, 0.7128], ["O", 0.1605, 0.9744, 0.9136], ["O", 0.3385, 0.6729, 0.9627], ["O", 0.3148, 0.1984, 0.8782], ["O", 0.7106, 0.1577, 0.7781], ["O", 0.8476, 0.6747, 0.662], ["O", 0.0056, 0.0409, 0.6618], ["Al", 0.3274, 0.3102, 0.8477], ["Zr", 0.0121, 0.7575, 0.6964], ["O", 0.0013, 0.1079, 0.8054], ["O", 0.3259, 0.1981, 0.6647], ["Zr", 0.5139, 0.9957, 0.7947], ["Al", 0.8374, 0.8316, 0.8709], ["O", 0.2386, 0.5503, 0.8205], ["O", 0.6763, 0.8245, 0.9609], ["Zr", 0.8563, 0.4934, 0.9352], ["O", 0.6464, 0.7281, 0.8797], ["O", 0.584, 0.3529, 0.7317], ["Al", 0.2965, 0.711, 0.8378], ["O", 0.5199, 0.0334, 0.9571], ["O", 0.7791, 0.9297, 0.8471], ["O", 0.5702, 0.8471, 0.8024], ["Zr", 0.0082, 0.31, 0.9294], ["Zr", 0.8165, 0.9542, 0.9349], ["O", 0.4625, 0.4798, 0.9621], ["O", 0.9691, 0.4567, 0.962], ["O", 0.1449, 0.6806, 0.8603], ["O", 0.796, 0.2831, 0.9199], ["Zr", 0.9905, 0.6727, 0.8327], ["Al", 0.0584, 0.0033, 0.791], ["Al", 0.315, 0.739, 0.7387], ["Al", 0.5291, 0.5593, 0.8923], ["Al", 0.1977, 0.8418, 0.7894], ["O", 0.6699, 0.4442, 0.7858], ["Zr", 0.4582, 0.3761, 0.6975], ["O", 0.466, 0.9511, 0.6614], ["O", 0.4526, 0.7709, 0.8593], ["O", 0.6686, 0.3299, 0.6642], ["Al", 0.307, 0.8052, 0.6792], ["O", 0.8483, 0.794, 0.7062], ["O", 0.0321, 0.1594, 0.9102], ["Al", 0.6492, 0.2268, 0.7472], ["O", 0.0661, 0.6591, 0.7894], ["O", 0.9224, 0.637, 0.7355], ["Al", 0.1587, 0.0795, 0.7375], ["O", 0.9801, 0.3051, 0.7043], ["O", 0.977, 0.9527, 0.9597], ["O", 0.6, 0.6498, 0.8169], ["Al", 0.0058, 0.8258, 0.9362], ["Al", 0.9437, 0.1333, 0.6913], ["Al", 0.1506, 0.6645, 0.8995], ["O", 0.4922, 0.149, 0.7693], ["O", 0.5426, 0.4156, 0.9109], ["Al", 0.4991, 0.2665, 0.8855], ["O", 0.4931, 0.5044, 0.7631], ["Zr", 0.7082, 0.5621, 0.7472], ["O", 0.3156, 0.8583, 0.818], ["O", 0.3694, 0.1823, 0.9574], ["O", 0.8598, 0.1416, 0.9585], ["Zr", 0.9999, 0.5123, 0.7564], ["O", 0.4649, 0.468, 0.8602], ["O", 0.4247, 0.6119, 0.9124], ["O", 0.1641, 0.3429, 0.6609], ["O", 0.0073, 0.6763, 0.9141], ["O", 0.6224, 0.3412, 0.858], ["O", 0.8365, 0.6907, 0.8507], ["Zr", 0.1663, 0.4727, 0.6895], ["O", 0.0118, 0.9957, 0.8636], ["Zr", 0.8075, 0.319, 0.6904], ["O", 0.8053, 0.1413, 0.6653], ["Zr", 0.6355, 0.4846, 0.8287], ["O", 0.9627, 0.3754, 0.7886], ["Al", 0.3456, 0.5369, 0.9472], ["O", 0.8714, 0.6642, 0.959], ["O", 0.9826, 0.481, 0.6661], ["Al", 0.4817, 0.7948, 0.8989], ["O", 0.1783, 0.7125, 0.7091], ["O", 0.2335, 0.3505, 0.7744], ["O", 0.1677, 0.8539, 0.9604], ["O", 0.168, 0.8251, 0.6614], ["O", 0.3285, 0.2241, 0.7276], ["Al", 0.9448, 0.0898, 0.8421], ["Al", 0.3291, 0.4952, 0.7498], ["O", 0.3325, 0.4604, 0.7105], ["Zr", 0.3284, 0.98, 0.933], ["O", 0.6656, 0.3805, 0.9606], ["Al", 0.5025, 0.3545, 0.9479], ["O", 0.99, 0.9631, 0.7549], ["O", 0.315, 0.867, 0.7615], ["O", 0.4173, 0.6795, 0.7588], ["O", 0.4385, 0.8274, 0.7094], ["O", 0.5923, 0.1029, 0.8301], ["O", 0.6359, 0.9595, 0.9113], ["O", 0.8435, 0.48, 0.8273], ["O", 0.1832, 0.3768, 0.9574], ["O", 0.5027, 0.1365, 0.9076], ["Al", 0.6077, 0.7923, 0.8389], ["O", 0.7988, 0.0022, 0.7146], ["Zr", 0.1178, 0.3517, 0.8085], ["Zr", 0.7768, 0.2683, 0.8184], ["Zr", 0.4192, 0.2837, 0.7709], ["O", 0.542, 0.5204, 0.6607], ["O", 0.1482, 0.9599, 0.7072], ["O", 0.9052, 0.2292, 0.8403]]}, "definitions": "The barrier for holes is the channel's valence edge less the insulator's, and that for electrons is the insulator's conduction edge less the channel's. By our own rule, the glass's valence edge passes over one filled level for every 20 anions, which in oxides usually puts it 0.2 to 0.7 eV under the highest, and with nitrogen can put it further. Its conduction edge passes over up to as many empty levels that are spread over fewer than ten atoms.", "run_times": ["r²SCAN and HSE06 on the channel's crystal (4 atoms): 11 s on 16 vCPUs (Intel Xeon).", "melt, quench and vibrations of the glass with PET-MAD, 6 runs (108 atoms): 985 to 3,198 s each on 4 vCPUs (AMD EPYC, Intel Xeon).", "r²SCAN relaxation of the glass in the DFT code, 6 runs (108 atoms): 69 to 282 s each on 16 vCPUs (AMD EPYC, Intel Xeon).", "levels of the glass in the DFT code, once with HSE06 and twice with dielectric-dependent PBE0, 6 runs (108 atoms): 236 to 320 s each on 16 vCPUs (AMD EPYC).", "melt and quench of the insulator on the channel with PET-MAD, 10 runs (293 atoms): 756 to 1,630 s each on 16 vCPUs (AMD EPYC, Intel Xeon).", "r²SCAN relaxation of the stack in the DFT code, 10 runs (383 atoms): 380 to 723 s each on 16 vCPUs (AMD EPYC, Intel Xeon)."]}